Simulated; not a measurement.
{"material": "amorphous SiO₂/largely crystalline HfO₂ with an oxide layer of 75% Yb and 25% Ti", "family": "dipole layers between amorphous silica and largely crystalline hafnia", "design": {"dopant": "Ti", "codopant": "Yb", "share": 75}, "added_cations_1e14_per_cm2": {"Ti": 1.81, "Yb": 5.44}, "method": "Learned potentials made this structure. NEP89 quenched the two films, and PET-MAD relaxed them, and then, with every mass set to 25 u, melted the middle of the stack at 5000 K, held it at 3200 K for 4.5 ps, cooled it to 1400 K in 9 ps and then to 100 K, and relaxed it. r²SCAN in VASP at 420 eV (PAW, Γ point, dipole correction) then relaxed it for up to 12 steps, towards 0.12 eV/Å. Atoms tagged 0 stayed where the potentials put them, and those tagged 2 moved as one body. A threshold shift is the vacuum step of a blank, which is the same stack with a layer of HfO₂, less this stack's. The learned potential is poor for open 4f shells, so it melted Lu in place of Yb, and only the DFT relaxation tells the two apart. There Yb is trivalent, with its 4f electrons held in the core, so their levels are left out of the gap. Our DFT code has no PAW file of Eu, Gd or Yb with 4f in the core, so VASP calculated these cells. The undoped ones are our DFT code's.", "check_against_measurements": "This method missed its check: for six elements, differences between mean shifts were 0.32 V off, where 0.25 was allowed and predicting no change gives 0.44. That supports a large change's direction, and not its size. The other quantities are unchecked. Measured with Ti alone, in other stacks: about +0.25 V for 1 nm of its oxide (Maeng et al., Applied Physics Letters 96, 082905, 2010). No measured shift was compared for Yb.", "limits": "There is no silicon channel, gate metal or fixed charge, and the layer was put at the interface by hand. The potentials have no explicit long-range electrostatics. PET-MAD's energies favour large dipoles more than r²SCAN's do, so it probably exaggerates differences between layers. The slab's free faces can set its gap. The melt's height is fixed by an assumed volume for each oxide, which the added thickness mostly repeats.", "note": "This is one small glass. Its step scatters from glass to glass by 0.6 to 1.2 V, depending on the layer, so only the mean of many is a prediction. A state's shares are of its weight inside VASP's PAW spheres, and another division would give other shares.", "zero_of_the_shifts": "The blank only adds HfO₂ to HfO₂, which should shift nothing, yet its vacuum step lies 0.26 ± 0.05 V from that of the stack with no layer, for an unknown cause. So the zero of these shifts is unsure by about that much, and those from the blank were mostly more negative than the measured ones. This layer's mean shift is negative from the blank and positive from the stack with no layer, so the calculation doesn't show which way it moves a threshold.", "threshold_shift_of_all_cells_V": {"mean": -0.137, "standard_error": 0.068, "cells": 126, "mean_from_the_stack_with_no_layer": 0.123}, "r2SCAN": {"vacuum_step_hafnia_less_silica_eV": -1.768, "slab_gap_eV": 3.131, "highest_filled_state_shares": {"Si": 0.01, "O": 0.92, "Hf": 0.02, "Yb": 0.01, "Ti": 0.05}, "lowest_empty_state_shares": {"Si": 0.0, "O": 0.1, "Hf": 0.02, "Yb": 0.03, "Ti": 0.85}, "threshold_shift_V": -0.537, "largest_force_left_eV_per_angstrom": 0.447, "dopants": {"Ti": {"effective_coordination_number": 4.09, "oxygen_bond_angstrom": 1.872, "share_of_its_oxygens_on_Si": 0.38, "share_of_its_oxygens_on_Hf": 0.5}, "Yb": {"effective_coordination_number": 4.91, "oxygen_bond_angstrom": 2.186, "share_of_its_oxygens_on_Si": 0.65, "share_of_its_oxygens_on_Hf": 0.35}}, "Si_O_Si_bridges": 39, "oxygens_on_one_Si": 18, "O_O_bonds": 0}, "structure_from_the_learned_potentials": {"cell_angstrom": [10.5, 10.5, 29.0], "elements": "Si O Si Si Si O O Si O O Si O O O O O Si O Si O O O O Si O Si Si O O O O Si O O O Si Si Si O O O Si Si Si Si O Si O O O O O O Si O O Si O O O O O O O O O Si O O Si O O Hf Hf O O O O Hf O Hf O O O O O O O Hf O O O O Hf Hf O O O Hf Hf O O Hf Hf O O O Hf O O O O O O O Hf Hf O Hf O O O O O O O O Hf O Hf O Hf Hf O O Hf O Hf O Hf O Hf Hf O O O O Yb O Yb Yb Ti Yb Ti Yb O O O O O Yb O O O O", "tags": "000101000001100001110101011000110100001110110110101011000011010011101011212221211122111211212222122122212211221122212211112211121211211221221111111111111111111111111", "positions_angstrom": [[4.517, 4.554, 6.159], [3.075, 4.313, 6.853], [4.161, 9.939, 6.176], [6.174, 8.481, 11.955], [8.043, 7.101, 6.242], [4.011, 0.562, 10.272], [4.951, 3.144, 5.503], [3.866, 0.668, 8.657], [1.1, 3.578, 8.519], [8.564, 9.489, 8.608], [5.426, 1.963, 6.52], [8.822, 0.498, 10.751], [7.241, 1.838, 12.435], [9.339, 2.092, 8.248], [1.422, 2.11, 6.412], [8.844, 5.83, 5.646], [1.598, 0.598, 6.993], [1.416, 6.935, 11.649], [3.599, 10.156, 11.638], [7.391, 8.76, 10.878], [9.036, 8.365, 6.304], [5.867, 4.287, 11.516], [6.899, 2.22, 7.085], [2.247, 4.117, 14.802], [2.257, 0.732, 8.471], [5.177, 5.66, 11.077], [8.752, 9.446, 10.252], [7.51, 6.721, 7.74], [4.508, 1.939, 7.874], [8.569, 0.456, 6.351], [8.975, 1.53, 15.572], [0.788, 8.422, 11.966], [5.689, 4.797, 7.266], [2.241, 5.412, 13.78], [2.621, 10.382, 5.957], [6.006, 6.187, 8.038], [9.541, 4.578, 6.361], [8.461, 1.982, 6.866], [3.601, 5.595, 11.439], [5.563, 6.089, 9.576], [10.124, 8.732, 10.804], [9.264, 9.726, 7.14], [8.067, 1.95, 16.801], [2.134, 5.593, 12.162], [1.624, 3.633, 6.966], [2.066, 9.516, 11.736], [8.677, 1.195, 12.194], [5.227, 0.574, 5.705], [6.022, 6.788, 12.016], [0.638, 4.596, 6.102], [10.005, 2.278, 12.45], [5.017, 7.252, 7.318], [7.707, 6.453, 14.756], [1.741, 9.685, 16.113], [9.304, 4.631, 7.995], [4.519, 5.859, 5.168], [5.155, 7.275, 5.691], [0.322, 10.137, 7.185], [6.505, 9.041, 13.4], [4.419, 10.453, 16.409], [6.736, 7.377, 5.307], [10.406, 5.972, 16.203], [4.384, 8.617, 5.27], [4.37, 9.854, 7.816], [2.432, 4.665, 16.342], [9.612, 3.634, 10.39], [10.207, 3.847, 11.87], [8.979, 3.137, 5.844], [0.14, 8.329, 13.431], [10.008, 3.449, 8.88], [1.27, 4.261, 11.729], [9.325, 4.845, 12.704], [3.778, 2.939, 22.312], [2.305, 6.651, 19.739], [9.021, 1.528, 21.826], [3.78, 1.566, 23.786], [2.031, 4.056, 22.009], [1.854, 2.696, 18.045], [0.279, 2.942, 22.307], [7.301, 3.398, 16.536], [5.488, 1.598, 19.721], [1.829, 10.41, 17.661], [5.526, 1.528, 21.826], [3.776, 6.826, 23.757], [3.917, 0.334, 19.246], [2.062, 8.041, 18.404], [7.307, 8.067, 20.061], [2.033, 9.313, 21.998], [5.688, 6.776, 19.633], [5.551, 3.258, 18.542], [7.278, 4.387, 23.83], [0.237, 7.618, 20.106], [3.775, 4.384, 23.832], [0.282, 8.196, 22.278], [5.526, 5.534, 23.395], [9.027, 4.053, 22.015], [0.451, 0.025, 19.941], [3.784, 9.622, 23.816], [9.031, 0.272, 23.403], [0.254, 9.102, 18.495], [5.526, 4.054, 22.02], [0.28, 4.387, 23.824], [7.281, 8.193, 22.282], [3.512, 3.944, 18.04], [0.278, 6.826, 23.75], [5.524, 6.781, 21.804], [9.375, 5.003, 18.636], [7.454, 4.132, 18.684], [5.536, 9.311, 22.0], [2.031, 6.786, 21.799], [3.605, 2.739, 20.119], [6.887, 6.063, 17.987], [7.276, 1.568, 23.787], [0.283, 9.624, 23.816], [0.28, 1.568, 23.777], [9.16, 1.305, 19.771], [3.782, 8.194, 22.279], [7.276, 6.827, 23.758], [8.866, 6.65, 19.683], [3.932, 7.98, 20.131], [9.051, 7.959, 18.15], [7.209, 5.416, 20.259], [9.022, 6.783, 21.8], [7.285, 9.623, 23.821], [7.422, 2.688, 20.207], [4.988, 5.055, 16.447], [6.996, 0.258, 19.57], [2.03, 5.534, 23.388], [5.999, 4.068, 14.104], [7.276, 2.94, 22.313], [0.233, 2.544, 20.202], [7.48, 9.398, 18.086], [9.028, 5.534, 23.39], [0.225, 9.122, 16.251], [9.206, 10.46, 18.216], [5.533, 0.272, 23.404], [2.034, 1.53, 21.824], [0.448, 4.477, 17.211], [9.031, 9.311, 21.998], [2.034, 0.272, 23.402], [1.95, 0.414, 15.05], [1.973, 1.455, 19.574], [3.72, 9.228, 17.976], [5.54, 8.266, 17.968], [4.066, 5.58, 19.23], [5.637, 1.582, 14.689], [7.559, 8.796, 16.085], [0.168, 1.435, 14.398], [0.775, 3.383, 15.072], [9.577, 7.571, 15.155], [7.238, 10.496, 14.729], [5.557, 3.516, 15.763], [7.352, 5.282, 13.09], [3.906, 1.171, 15.269], [6.254, 6.917, 16.18], [3.939, 0.677, 12.847], [7.011, 0.745, 16.976], [4.112, 2.516, 16.574], [4.678, 8.922, 11.494], [3.336, 3.046, 14.217], [5.247, 2.518, 12.718], [9.043, 0.198, 13.419], [2.899, 8.589, 16.116], [1.624, 5.13, 18.703], [8.91, 2.526, 18.086]]}, "structure_after_r2SCAN": {"cell_angstrom": [10.5, 10.5, 29.0], "elements": "Si O Si Si Si O O Si O O Si O O O O O Si O Si O O O O Si O Si Si O O O O Si O O O Si Si Si O O O Si Si Si Si O Si O O O O O O Si O O Si O O O O O O O O O Si O O Si O O Hf Hf O O O O Hf O Hf O O O O O O O Hf O O O O Hf Hf O O O Hf Hf O O Hf Hf O O O Hf O O O O O O O Hf Hf O Hf O O O O O O O O Hf O Hf O Hf Hf O O Hf O Hf O Hf O Hf Hf O O O O Yb O Yb Yb Ti Yb Ti Yb O O O O O Yb O O O O", "tags": "000101000001100001110101011000110100001110110110101011000011010011101011212221211122111211212222122122212211221122212211112211121211211221221111111111111111111111111", "positions_angstrom": [[4.517, 4.554, 6.159], [3.075, 4.313, 6.853], [4.161, 9.939, 6.176], [6.422, 8.584, 12.027], [8.043, 7.101, 6.242], [4.11, 0.598, 10.243], [4.951, 3.144, 5.503], [3.866, 0.668, 8.657], [1.1, 3.578, 8.519], [8.564, 9.489, 8.608], [5.426, 1.963, 6.52], [9.19, 0.569, 10.623], [7.669, 1.935, 12.325], [9.339, 2.092, 8.248], [1.422, 2.11, 6.412], [8.844, 5.83, 5.646], [1.598, 0.598, 6.993], [1.757, 7.036, 11.54], [3.86, 10.253, 11.653], [7.655, 8.904, 10.992], [9.036, 8.365, 6.304], [6.296, 4.42, 11.442], [6.899, 2.22, 7.085], [2.685, 4.165, 14.671], [2.257, 0.732, 8.471], [5.472, 5.748, 11.101], [8.982, 9.5, 10.226], [7.51, 6.721, 7.74], [4.508, 1.939, 7.874], [8.569, 0.456, 6.351], [9.509, 1.623, 15.329], [1.067, 8.486, 11.899], [5.689, 4.797, 7.266], [2.485, 5.438, 13.657], [2.621, 10.382, 5.957], [6.006, 6.187, 8.038], [9.541, 4.578, 6.361], [8.461, 1.982, 6.866], [3.919, 5.601, 11.462], [5.67, 6.192, 9.584], [10.368, 8.759, 10.744], [9.264, 9.726, 7.14], [8.716, 2.16, 16.586], [2.408, 5.655, 12.053], [1.624, 3.633, 6.966], [2.312, 9.643, 11.78], [9.092, 1.267, 12.072], [5.227, 0.574, 5.705], [6.3, 6.895, 12.022], [0.638, 4.596, 6.102], [10.443, 2.312, 12.328], [5.017, 7.252, 7.318], [8.16, 6.613, 14.641], [2.43, 9.758, 15.958], [9.304, 4.631, 7.995], [4.519, 5.859, 5.168], [5.155, 7.275, 5.691], [0.322, 10.137, 7.185], [6.728, 9.102, 13.505], [5.029, 10.658, 16.31], [6.736, 7.377, 5.307], [10.883, 5.93, 16.062], [4.384, 8.617, 5.27], [4.37, 9.854, 7.816], [2.94, 4.783, 16.17], [9.705, 3.682, 10.409], [10.536, 3.895, 11.784], [8.979, 3.137, 5.844], [0.464, 8.36, 13.378], [10.008, 3.449, 8.88], [1.564, 4.351, 11.502], [9.756, 4.888, 12.718], [4.453, 3.186, 22.072], [2.964, 6.84, 19.526], [9.696, 1.775, 21.586], [4.455, 1.813, 23.546], [2.706, 4.304, 21.769], [2.475, 2.872, 17.873], [0.954, 3.189, 22.067], [7.957, 3.609, 16.33], [6.166, 1.837, 19.483], [2.499, 10.556, 17.479], [6.201, 1.775, 21.586], [4.451, 7.073, 23.517], [4.575, 0.574, 19.089], [2.701, 8.237, 18.235], [7.975, 8.299, 19.836], [2.708, 9.56, 21.758], [6.339, 7.001, 19.405], [6.212, 3.49, 18.302], [7.953, 4.634, 23.59], [0.884, 7.862, 19.904], [4.45, 4.631, 23.592], [0.956, 8.443, 22.038], [6.201, 5.782, 23.156], [9.702, 4.3, 21.775], [1.132, 0.284, 19.729], [4.459, 9.869, 23.576], [9.706, 0.519, 23.164], [0.913, 9.321, 18.318], [6.201, 4.301, 21.78], [0.955, 4.634, 23.584], [7.956, 8.44, 22.042], [4.108, 4.197, 17.833], [0.952, 7.073, 23.51], [6.199, 7.028, 21.564], [10.015, 5.199, 18.54], [8.096, 4.395, 18.45], [6.21, 9.558, 21.761], [2.706, 7.033, 21.56], [4.283, 2.988, 19.9], [7.481, 6.285, 17.74], [7.95, 1.815, 23.547], [0.958, 9.871, 23.576], [0.955, 1.814, 23.537], [9.855, 1.572, 19.545], [4.457, 8.441, 22.039], [7.95, 7.074, 23.518], [9.53, 6.884, 19.478], [4.589, 8.222, 19.908], [9.721, 8.159, 17.931], [7.848, 5.666, 20.017], [9.697, 7.03, 21.56], [7.96, 9.87, 23.581], [8.108, 2.941, 19.953], [5.515, 5.254, 16.319], [7.642, 0.49, 19.399], [2.705, 5.782, 23.148], [6.484, 4.213, 13.989], [7.951, 3.187, 22.073], [0.901, 2.804, 19.984], [8.135, 9.608, 17.952], [9.703, 5.781, 23.15], [0.914, 9.195, 16.11], [9.846, 10.654, 18.07], [6.208, 0.519, 23.165], [2.709, 1.777, 21.584], [1.0, 4.51, 17.144], [9.706, 9.558, 21.758], [2.709, 0.519, 23.162], [2.564, 0.482, 14.889], [2.666, 1.668, 19.389], [4.367, 9.431, 17.875], [6.187, 8.5, 17.807], [4.714, 5.826, 19.017], [6.165, 1.754, 14.551], [8.156, 8.979, 15.968], [0.711, 1.4, 14.213], [1.301, 3.316, 14.998], [10.067, 7.628, 15.172], [7.708, 10.635, 14.619], [6.151, 3.698, 15.682], [7.819, 5.451, 12.977], [4.447, 1.342, 15.14], [6.69, 7.195, 15.975], [4.341, 0.815, 12.784], [7.633, 0.985, 16.864], [4.679, 2.727, 16.434], [4.942, 9.023, 11.522], [3.818, 3.164, 14.046], [5.685, 2.666, 12.626], [9.452, 0.226, 13.257], [3.629, 8.697, 15.994], [2.266, 5.318, 18.525], [9.668, 2.764, 17.799]]}, "run_times": ["melt and quench of 2 cells with the learned potential PET-MAD, 64 runs (165 atoms): 2,220 to 6,643 s each on 4 vCPUs (AMD EPYC, Intel Xeon).", "r²SCAN relaxation in VASP, 127 runs (165 atoms): 1,233 to 15,288 s each on 16 vCPUs (AMD EPYC, Intel Xeon).", "HSE06 single point in VASP, 4 runs (165 atoms): 1,239 to 1,842 s each on 16 vCPUs (AMD EPYC, Intel Xeon)."]}